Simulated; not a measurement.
{"formula": "MgNiSn3", "space_group": "C2/m", "property": "Bader charges", "method": {"name": "r²SCAN, with Bader's analysis of the density", "program": "our DFT code", "known_error": "In our tests on over 100 crystals, our DFT code's and VASP's mean charges of an element differed by 0.01 e in the median, and by about 0.3 e at most, in perchlorates, where our DFT code's match a calculation with all the electrons."}, "notes": ["Sites are numbered by element in the order of the structure's list, and are given only where an element's atoms differ by 0.05 e or more.", "A Bader charge is not an oxidation state: in a salt it's usually smaller, and in an alloy it also counts how the atoms share the space.", "Our own script averages the atoms' charges, and gives any maximum of the density on a bond between two like atoms of a non-metal or metalloid to those atoms.", "Electrons between the atoms, as in an electride, count as an atom's unless the density has a maximum there.", "The values leave out spin–orbit coupling.", "The remaining notes are on the crystal's structure and ground state.", "r²SCAN puts grey tin, the reference for Sn, about 0.1 eV per atom too far below white tin, the metal (against the real difference in Mehl et al., arXiv:2010.07168). So a metal's formation energy can be about 0.1 eV too high for each Sn atom, as our fit to measured intermetallics also finds, with a wide scatter. That changes its energy above the hull only where elemental Sn is a competing phase."], "values": {"mean_charges_e": {"Mg": 1.54, "Ni": -0.8, "Sn": -0.25}, "charges_of_unlike_sites_e": {"Sn1": 0.0, "Sn2": -0.03, "Sn3": -0.71}, "mean_basin_volumes_Å3": {"Mg": 7.0, "Ni": 17.6, "Sn": 28.8}}, "structure": {"cell": {"a": 20.782, "b": 3.463, "c": 6.336, "beta": 103.03}, "sites": [["Mg", "4i", 0.0835, 0, 0.125], ["Ni", "4i", 0.3465, 0, 0.0941], ["Sn", "4i", 0.1417, 0, 0.599], ["Sn", "4i", 0.2261, 0, 0.1839], ["Sn", "4i", 0.4767, 0, 0.2602]], "relaxed_in": "r²SCAN", "starting_structure": "a calculated one from the Alexandria database"}, "ground_state": {"method": "r²SCAN", "program": "our DFT code", "energy_above_hull_meV_per_atom": 144, "magnetic_order": "none"}, "notes_on_the_results": {"notes": ["The remaining notes are on the crystal's structure and ground state.", "The crystal's relaxation began in space group P-1 with 10 atoms in the primitive cell, and ended within 0.03 Å of the higher symmetry of space group C2/m."]}, "run_times": {"this_property": ["Our DFT code, r²SCAN single point with Bader charges (10 atoms, 448 k-points): 44 s on 16 vCPUs (Intel Xeon)."]}}